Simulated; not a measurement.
{"formula": "C22H28Br2N4O2PdS2", "space_group": "P-1", "property": "spin–orbit splittings at the band edges", "method": {"name": "r²SCAN with spin–orbit coupling", "program": "dft", "known_error": "In our tests on 11 semiconductors with no atom heavier than tellurium, r²SCAN's split-off energies were typically 5% under the measured ones (in Carrier and Wei, arXiv:cond-mat/0403409), while its gaps are usually too narrow, and its spin splittings have had only one test against measurement (Sakano et al., arXiv:1205.3005)."}, "notes": ["The bands, and so the gap, were made self-consistent with spin–orbit coupling, with no atom moved.", "The crystal has an inversion, which with time reversal keeps every level twofold, so no band's spins are split.", "Coordinates of k are in the reciprocal axes of the conventional cell.", "The remaining notes are on the crystal's structure and ground state.", "In a crystal of molecules, the gap in r²SCAN+rVV10 was typically 35 to 45% narrower than by G₀W₀ in our tests."], "values": {"r²SCAN_gap_without_the_coupling_eV": 2.22, "r²SCAN_gap_with_the_coupling_eV": 2.21, "valence_top_at": "zone-boundary point k = (0, 0.5, −0.5)", "conduction_bottom_at": "zone-boundary point k = (0.5, 0, 0)", "valence_spin_splitting_meV": 0, "valence_spin_splitting_coefficient_α_eV_Å": 0, "conduction_spin_splitting_meV": 0, "conduction_spin_splitting_coefficient_α_eV_Å": 0}, "structure": {"cell": {"a": 8.309, "b": 8.757, "c": 9.754, "alpha": 104.85, "beta": 111.67, "gamma": 97.53}, "sites": [["N", "2i", 0.0813, 0.2746, 0.6711], ["N", "2i", 0.1278, 0.9586, 0.3781], ["H", "2i", 0.0035, 0.2611, 0.557], ["H", "2i", 0.1517, 0.0512, 0.337], ["H", "2i", 0.1396, 0.5713, 0.6346], ["H", "2i", 0.1562, 0.5569, 0.14], ["H", "2i", 0.2131, 0.4832, 0.868], ["H", "2i", 0.2638, 0.4465, 0.5673], ["H", "2i", 0.2477, 0.759, 0.0272], ["H", "2i", 0.3543, 0.3718, 0.8139], ["H", "2i", 0.3423, 0.577, 0.4108], ["H", "2i", 0.3805, 0.208, 0.4304], ["H", "2i", 0.4177, 0.7386, 0.8719], ["H", "2i", 0.4422, 0.7374, 0.7004], ["H", "2i", 0.4658, 0.0276, 0.8157], ["H", "2i", 0.4564, 0.3862, 0.1928], ["Pd", "1a", 0, 0, 0], ["C", "2i", 0.0247, 0.1619, 0.7225], ["C", "2i", 0.2338, 0.4148, 0.7675], ["C", "2i", 0.2376, 0.9693, 0.5289], ["C", "2i", 0.2568, 0.522, 0.6726], ["C", "2i", 0.2786, 0.6532, 0.2087], ["C", "2i", 0.3312, 0.7653, 0.145], ["C", "2i", 0.3838, 0.6641, 0.3613], ["C", "2i", 0.4034, 0.1032, 0.6139], ["C", "2i", 0.425, 0.6605, 0.7682], ["C", "2i", 0.4585, 0.2141, 0.5495], ["C", "2i", 0.4898, 0.8857, 0.2326], ["O", "2i", 0.1999, 0.8717, 0.5897], ["S", "2i", 0.1414, 0.1733, 0.9112], ["Br", "2i", 0.063, 0.2472, 0.2206]], "relaxed_in": "r²SCAN+rVV10", "starting_structure": "a measured one from the Crystallography Open Database"}, "ground_state": {"method": "r²SCAN+rVV10", "program": "dft", "energy_above_hull_meV_per_atom": 165, "magnetic_order": "none"}, "notes_on_the_results": {"notes": ["Without the coupling, neither edge is a threefold level that lies clear of the other bands, so no split-off energy is given.", "The remaining notes are on the crystal's structure and ground state.", "Its volume ends 7% smaller than in the measured structure from which it began. The calculation leaves out thermal and zero-point expansion."]}, "run_times": {"this_property": ["r²SCAN single point, 2 runs (61 atoms): 7 s (18 k-points) and 55 s (80 k-points) on 16 vCPUs.", "r²SCAN single point with band energies, 2 runs (61 atoms, 18 k-points): 29 s (bands at 53 k-points) and 36 s (bands at 77 k-points) on 16 vCPUs (Intel Xeon).", "r²SCAN+SOC single point with band energies (61 atoms, 18 k-points, with a search for the band edges over many further k-points): 29 s on 16 vCPUs (Intel Xeon).", "Together these used 42 vCPU-minutes."]}}